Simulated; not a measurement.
{"material": "amorphous Si₇₄Ti₁₅B₁₁ oxide", "family": "silicate glasses and oxynitrides", "design": {"base": "Si", "second": "Ti", "second_percent": 15, "third": "B", "third_percent": 11, "fourth": null, "fourth_percent": 0, "nitrogen": 0}, "nominal_atomic_percent": {"B": 3.74, "O": 66.04, "Si": 25.13, "Ti": 5.09}, "method": "One cell of this glass, which learned potentials quenched from the melt and DFT then relaxed. One cell's values scatter about the glass's. Springs kept the hot anions from pairing. So fast a quench leaves more disorder than a real glass has, and the composition may really crystallise or unmix. VASP then calculated the cells in r²SCAN+rVV10 at one k-point, without spin. A cell counts as relaxed if no force is over 0.15 eV/Å. A learned potential proposes how the ions follow a strain or a field, and directions in which it slides are pinned. That can leave one cell's modulus a fifth too high. The moduli are Voigt's averages, an upper bound. Neighbours are counted within 1.32 times the cation's usual distance to its three nearest anions, and their means are over the cations. The mean bond length averages each kind of bond's median. The formation energy is from the elements' crystals and molecules, whose runs had their own cutoff and k-meshes, with no correction. The electrons' responses are plain r²SCAN's. The spectrum is of independent electrons on a finer mesh, with the empty bands raised by HSE06's shift. Tauc's line is fitted where α is 30,000 to 200,000 per cm, and no gap is given where it ends well below the cells' lowest transitions. The index is at 633 nm, from ε∞ in a finite field, with that spectrum's dispersion.", "check_against_measurements": {"summary": "Against measurements on dense films and bulk glasses of oxides and oxynitrides, this method's mean error, and its root-mean-square error in a change, were: density 1% low and 5% (45 cases); Young's modulus 18% low and 21% (29 cases); index 1% high and 3% (34 cases); dielectric constant κ 3% low and 37% (76 cases); Tauc gap 13% low and 23% (31 cases, and 1 with no value). Over amorphous materials of all sorts, they were 1% high and 2% for 50 bond lengths, and 1% high and 13% for 53 coordination numbers. No formation energy or thermal conductivity was compared.", "properties": {"density": {"bar": "met", "least_change_taken_as_resolved": "12%"}, "Young's modulus": {"bar": "missed, with an error in a change of 21% (23% among films), against a bar of 11% and 64% for predicting no change", "least_change_taken_as_resolved": "26%"}, "refractive index": {"bar": "missed, with an error in a change of 4.1% among films, against a bar of 3.5% and 19% for predicting no change", "least_change_taken_as_resolved": "7%"}, "dielectric constant κ": {"bar": "missed, with an error in a change of 37% (45% among films), against a bar of 15% and 90% for predicting no change", "least_change_taken_as_resolved": "57%"}, "Tauc gap": {"bar": "missed, with an error in a change of 23%, against a bar of 9% and 39% for predicting no change", "least_change_taken_as_resolved": "26%"}, "mean bond length": {"bar": "missed, with an error in a change of 2.7% among films, against a bar of 2% and 22% for predicting no change", "least_change_taken_as_resolved": "4%"}, "mean coordination number": {"bar": "missed, with an error in a change of 13% (15% among films), against a bar of 10% and 69% for predicting no change", "least_change_taken_as_resolved": "17%"}}}, "atoms_in_the_cell": {"B": 4, "O": 66, "Si": 25, "Ti": 5}, "density_g_per_cm3": 2.235, "youngs_modulus_gpa": 44.17, "mean_coordination": 3.882, "mean_bond_length_angstrom": 1.624, "formation_energy_ev_per_atom": -2.963, "static_dielectric_constant": 4.163, "refractive_index": 1.526, "bulk_modulus_gpa": 25.875, "shear_modulus_gpa": 18.17, "electronic_dielectric_constant": 2.29, "hse06_gap_between_levels_at_gamma_ev": 5.522, "failures": [], "structure_from_the_learned_potential": {"cubic_cell_side_angstrom": 11.461, "positions_angstrom": {"B": [[3.839, 9.752, 2.82], [9.249, 11.041, 8.503], [10.387, 9.925, 1.785], [11.424, 5.929, 7.37]], "O": [[4.525, 6.541, 2.441], [10.155, 3.445, 10.175], [10.689, 0.945, 4.836], [10.168, 5.471, 7.077], [3.585, 8.977, 1.729], [4.432, 8.734, 5.301], [7.032, 1.579, 6.45], [7.869, 3.276, 8.397], [10.467, 10.697, 7.932], [4.555, 4.354, 7.787], [2.778, 3.477, 6.057], [5.345, 3.658, 5.396], [7.855, 1.906, 10.95], [9.7, 10.373, 0.701], [6.254, 8.94, 9.491], [11.12, 6.635, 3.572], [9.385, 10.12, 4.899], [5.356, 11.248, 5.463], [1.628, 2.792, 10.293], [1.965, 6.986, 2.395], [3.303, 2.469, 1.027], [1.709, 5.164, 4.334], [0.882, 6.601, 10.574], [1.066, 5.278, 6.911], [8.863, 7.8, 6.046], [5.971, 11.176, 7.983], [6.059, 11.33, 10.592], [6.978, 9.218, 4.828], [11.102, 0.739, 9.879], [5.385, 6.431, 9.223], [2.125, 4.738, 0.506], [6.039, 7.891, 7.123], [9.435, 6.236, 1.556], [10.758, 10.778, 2.779], [2.95, 5.459, 9.499], [5.313, 2.543, 10.649], [5.218, 4.262, 1.286], [6.794, 6.424, 1.258], [1.621, 11.172, 8.68], [0.078, 7.07, 8.106], [5.148, 10.011, 3.137], [9.45, 2.587, 6.424], [10.715, 8.578, 1.826], [7.892, 6.882, 8.548], [8.798, 7.938, 3.449], [10.927, 8.718, 10.09], [8.098, 5.057, 10.985], [0.276, 3.253, 5.358], [5.84, 1.556, 1.277], [3.679, 6.83, 7.278], [7.451, 5.241, 5.935], [3.968, 10.204, 9.303], [2.847, 10.149, 3.666], [1.938, 8.594, 9.213], [8.688, 0.789, 8.246], [5.14, 6.258, 5.217], [0.231, 1.478, 7.303], [8.644, 10.202, 9.383], [8.404, 7.772, 11.186], [2.732, 9.701, 6.93], [3.314, 6.994, 0.126], [4.508, 1.768, 7.021], [0.543, 10.197, 5.129], [6.489, 5.0, 3.437], [1.728, 7.699, 4.915], [0.58, 2.527, 1.021]], "Si": [[1.267, 6.62, 3.797], [2.312, 5.936, 10.9], [10.904, 2.043, 5.99], [5.524, 9.85, 4.697], [10.031, 7.319, 2.597], [8.205, 6.354, 0.487], [0.163, 0.288, 8.402], [4.287, 3.312, 6.578], [8.518, 8.772, 4.806], [5.702, 0.708, 6.742], [1.452, 4.294, 5.673], [2.589, 9.901, 8.519], [10.729, 10.866, 4.4], [8.26, 2.077, 7.366], [5.755, 5.551, 2.106], [5.569, 10.407, 9.346], [6.356, 1.34, 11.17], [1.972, 3.138, 0.42], [0.59, 7.751, 9.47], [6.422, 7.557, 8.678], [4.864, 2.79, 0.768], [3.364, 7.381, 1.687], [4.775, 7.431, 6.232], [4.121, 5.756, 8.454], [6.142, 5.008, 5.009]], "Ti": [[8.379, 3.478, 10.142], [8.558, 6.281, 6.939], [11.409, 2.278, 10.745], [2.156, 9.425, 5.21], [9.362, 9.241, 10.743]]}}, "structure_relaxed_by_dft": {"cubic_cell_side_angstrom": 11.488, "positions_angstrom": {"B": [[3.838, 9.772, 2.841], [9.268, 11.076, 8.533], [10.436, 9.933, 1.795], [11.439, 5.946, 7.389]], "O": [[4.538, 6.56, 2.436], [10.18, 3.45, 10.161], [10.729, 0.935, 4.857], [10.176, 5.485, 7.117], [3.59, 8.99, 1.751], [4.445, 8.752, 5.307], [7.051, 1.58, 6.485], [7.89, 3.3, 8.412], [10.481, 10.737, 7.941], [4.571, 4.364, 7.817], [2.791, 3.5, 6.082], [5.359, 3.675, 5.421], [7.878, 1.927, 10.97], [9.757, 10.386, 0.701], [6.269, 8.971, 9.518], [11.158, 6.649, 3.586], [9.407, 10.141, 4.921], [5.382, 11.268, 5.485], [1.611, 2.808, 10.296], [1.976, 6.985, 2.402], [3.306, 2.478, 0.99], [1.716, 5.169, 4.346], [0.876, 6.618, 10.592], [1.053, 5.298, 6.914], [8.873, 7.824, 6.069], [5.98, 11.202, 8.005], [6.064, 11.377, 10.609], [6.993, 9.229, 4.831], [11.137, 0.739, 9.896], [5.395, 6.455, 9.243], [2.123, 4.751, 0.486], [6.039, 7.928, 7.149], [9.458, 6.242, 1.57], [10.8, 10.771, 2.807], [2.958, 5.483, 9.522], [5.331, 2.564, 10.661], [5.222, 4.279, 1.277], [6.819, 6.425, 1.263], [1.617, 11.179, 8.686], [0.075, 7.088, 8.126], [5.147, 10.051, 3.157], [9.478, 2.575, 6.446], [10.748, 8.578, 1.829], [7.902, 6.904, 8.565], [8.838, 7.958, 3.468], [10.949, 8.744, 10.104], [8.135, 5.076, 11.004], [0.285, 3.255, 5.38], [5.853, 1.578, 1.267], [3.687, 6.842, 7.295], [7.469, 5.26, 5.946], [3.975, 10.226, 9.326], [2.839, 10.161, 3.69], [1.941, 8.609, 9.231], [8.71, 0.807, 8.291], [5.158, 6.279, 5.238], [0.24, 1.481, 7.32], [8.673, 10.237, 9.422], [8.431, 7.788, 11.219], [2.763, 9.707, 6.95], [3.306, 7.021, 0.126], [4.522, 1.773, 7.033], [0.539, 10.205, 5.167], [6.486, 5.007, 3.445], [1.748, 7.711, 4.923], [0.576, 2.54, 0.999]], "Si": [[1.28, 6.627, 3.808], [2.311, 5.96, 10.92], [10.936, 2.044, 6.006], [5.539, 9.871, 4.712], [10.064, 7.327, 2.609], [8.233, 6.367, 0.492], [0.165, 0.285, 8.413], [4.301, 3.323, 6.604], [8.537, 8.794, 4.822], [5.717, 0.709, 6.762], [1.458, 4.304, 5.69], [2.598, 9.914, 8.539], [10.759, 10.881, 4.426], [8.283, 2.083, 7.394], [5.765, 5.562, 2.106], [5.579, 10.437, 9.371], [6.375, 1.36, 11.189], [1.969, 3.15, 0.398], [0.587, 7.771, 9.488], [6.433, 7.584, 8.701], [4.871, 2.807, 0.755], [3.37, 7.396, 1.69], [4.78, 7.454, 6.25], [4.131, 5.772, 8.475], [6.157, 5.024, 5.024]], "Ti": [[8.402, 3.496, 10.156], [8.572, 6.303, 6.958], [11.427, 2.285, 10.755], [2.158, 9.44, 5.232], [9.389, 9.262, 10.777]]}}, "run_times": ["melt and quench on the learned potential PET-MAD-S 1.6 (with VASP's single points, to correct its pressure), 6 runs (100 to 101 atoms): 5,429 to 6,992 s each on 4 vCPUs (AMD EPYC).", "r²SCAN+rVV10 relaxation in VASP, 6 runs (100 to 101 atoms): 434 to 1,017 s each on 16 vCPUs (AMD EPYC, Intel Xeon).", "r²SCAN response to a field in VASP, 4 runs (100 atoms): 1,118 to 1,840 s each on 16 vCPUs (AMD EPYC, Intel Xeon).", "r²SCAN response to a field in VASP (again, by damped steps, as the Born charges had missed their sum rule), 2 runs (100 atoms): 2,471 to 2,937 s each on 16 vCPUs (AMD EPYC).", "r²SCAN+rVV10 force constants in VASP, 4 runs (100 atoms): 482 to 1,078 s each on 16 vCPUs (AMD EPYC, Intel Xeon).", "r²SCAN+rVV10 elastic constants in VASP, 6 runs (100 to 101 atoms): 1,138 to 1,689 s each on 16 vCPUs (AMD EPYC, Intel Xeon).", "HSE06 levels in VASP, 4 runs (100 atoms): 153 to 273 s each on 16 vCPUs (AMD EPYC, Intel Xeon).", "r²SCAN optical spectrum in VASP, 4 runs (100 atoms): 602 to 825 s each on 16 vCPUs (AMD EPYC)."]}